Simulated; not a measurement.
{"formula": "MnVS3", "space_group": "P2_1/m", "property": "plasma frequency and Fermi velocity", "method": {"name": "r²SCAN", "program": "The DFT code and BoltzTraP2 26.3.1", "known_error": "In our tests on 28 metals, its plasma frequencies missed the measured ones by 13% in the median and were mostly too high, most of all in the magnets Fe and FeSn, at 1.7 and 2.6 times the measured."}, "notes": ["BoltzTraP2 interpolated the bands from 462 irreducible k-points. The sums over the Fermi surface are at 300 K, without spin–orbit coupling. The plasma frequency is Drude's, unscreened. All electrons are taken to have one mean free path λ, which isn't calculated. Correlations that make electrons heavier are left out.", "These are the figures of the magnetic order that is given, and can change much with that order.", "The remaining notes are on the crystal's structure and ground state.", "Without a U, r²SCAN can turn an insulating sulfide or selenide with moments into a metal, as r²SCAN did GaV₄S₈ in our tests, though most such metals had no gap in HSE06 either.", "r²SCAN can give a metal moments that are too large, or that the real one lacks, and can choose the wrong order."], "values": {"plasma_frequency_eV": 1.32, "rms_fermi_velocity_1e5_m_per_s": 1.97, "resistivity_times_mean_free_path_1e-16_ohm_m2": 58.1, "lowest_plasma_frequency_eV": 0.69, "highest_plasma_frequency_eV": 1.87, "resistivity_times_mean_free_path_along_best_axis_1e-16_ohm_m2": 29.4, "resistivity_times_mean_free_path_along_worst_axis_1e-16_ohm_m2": 215}, "structure": {"cell": {"a": 6.057, "b": 3.519, "c": 8.457, "beta": 102.9}, "sites": [["Mn", "2e", 0.2234, 0.25, 0.4828], ["V", "2e", 0.3869, 0.25, 0.8535], ["S", "2e", 0.5291, 0.25, 0.3377], ["S", "2e", 0.7487, 0.25, 1.0046], ["S", "2e", 0.996, 0.25, 0.6733]], "relaxed_in": "r²SCAN", "starting_structure": "a calculated one from the Alexandria database"}, "ground_state": {"method": "r²SCAN", "program": "dft", "energy_above_hull_meV_per_atom": 39, "magnetic_order": "antiferromagnetic"}, "notes_on_the_results": {"notes": ["The plasma frequency is 1.87 eV along b, 1.14 at 3° from a and 0.69 at 3° from the normal to the ab plane, with a root mean square of 1.32. On their own k-mesh, these sums have 0.30 states per eV and atom at the Fermi level.", "The resistivity times λ is 29.4 × 10⁻¹⁶ Ω m² along b, 76.8 at 3° from a and 215 at 3° from the normal to the ab plane, with a harmonic mean of 58.1."]}, "run_times": {"this_property": ["r²SCAN single point with band energies, 5 runs (20 atoms, 280 k-points, spin-polarised): from 34 s (bands at 65 k-points) to 86 s (bands at 163 k-points) on 16 vCPUs (AMD EPYC), summing to 5.9 min.", "BoltzTraP2, band interpolation and Boltzmann transport, 3 runs (20 atoms, 12 bands): from 3 s (163 irreducible k-points) to 4 s (462 irreducible k-points) on 4 vCPUs (AMD EPYC), summing to 11 s.", "Together these used 95 vCPU-minutes."]}}